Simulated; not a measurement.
{"material": "amorphous Sb₂₉Ge₁₇Te₅₄", "family": "selector and phase-change alloys", "design": {"base": "Te", "second": "Sb", "second_percent": 29, "third": "Ge", "third_percent": 17, "fourth": null, "fourth_percent": 0}, "nominal_atomic_percent": {"Ge": 17.0, "Sb": 29.0, "Te": 54.0}, "method": "One cell of this glass, which learned potentials quenched from the melt and DFT then relaxed. One cell's values scatter about the glass's. The melts were cooled under a load, which was chosen to bring six trial glasses near their measured densities. So fast a quench leaves more disorder than a real glass has, and the composition may really crystallise or unmix. VASP then calculated the cells in r²SCAN+rVV10 at one k-point, without spin. A cell counts as relaxed if no force is over 0.15 eV/Å. A learned potential proposes how the ions follow a strain or a field, and directions in which it slides are pinned. That can leave one cell's modulus a fifth too high. The moduli are Voigt's averages, an upper bound. Neighbours are counted within 0.4 Å of the sum of their covalent radii but not across four-membered rings, and their means are over the atoms. The mean bond length averages each kind of bond's median. The formation energy is from the elements' crystals and molecules, whose runs had their own cutoff and k-meshes, with no correction. The electrons' responses are plain r²SCAN's. The spectrum is of independent electrons on a finer mesh, with the empty bands raised by HSE06's shift. Tauc's line is fitted where α is 100,000 to 400,000 per cm. The index is at 1550 nm, from that spectrum alone. The index leaves out the defects' absorption, below the Tauc gap or under 0.25 eV in r²SCAN. A nearly gapless cell's index can be a fifth from the others'.", "check_against_measurements": {"summary": "Against measurements on chalcogenide films and glasses, this method's mean error, and its root-mean-square error in a change, were: density 3% low and 4% (32 cases, and 1 with no value); Young's modulus 14% low and 20% (32 cases); index 7% high and 11% (18 cases); dielectric constant κ 4% high and 24% (8 cases, and 2 with no value); Tauc gap 22% low and 29% (27 cases). Over amorphous materials of all sorts, they were 1% high and 2% for 50 bond lengths, and 1% high and 13% for 53 coordination numbers. Between like materials the Tauc gap did no better than predicting no change. There were too few cases to judge dielectric constant κ. No formation energy or thermal conductivity was compared.", "properties": {"density": {"bar": "met", "least_change_taken_as_resolved": "10%"}, "Young's modulus": {"bar": "missed, with an error in a change of 20%, against a bar of 13% and 44% for predicting no change", "least_change_taken_as_resolved": "22%"}, "refractive index": {"bar": "missed, with an error in a change of 11%, against a bar of 3.5% and 22% for predicting no change", "least_change_taken_as_resolved": "13%"}, "mean bond length": {"bar": "missed, with an error in a change of 2.7% among films, against a bar of 2% and 22% for predicting no change", "least_change_taken_as_resolved": "4%"}, "mean coordination number": {"bar": "missed, with an error in a change of 13% (15% among films), against a bar of 10% and 69% for predicting no change", "least_change_taken_as_resolved": "17%"}}, "failed": {"Tauc gap, between like materials": "an error in a change of 29%, against a bar of 9% and 24% for predicting no change"}}, "atoms_in_the_cell": {"Ge": 17, "Sb": 30, "Te": 55}, "density_g_per_cm3": 5.772, "youngs_modulus_gpa": 23.629, "mean_coordination": 2.882, "mean_bond_length_angstrom": 2.858, "formation_energy_ev_per_atom": 0.027, "refractive_index": 4.908, "tauc_gap_ev": 0.607, "bulk_modulus_gpa": 19.789, "shear_modulus_gpa": 9.081, "hse06_gap_between_levels_at_gamma_ev": 0.34, "failures": ["It gave no response to a field. Its gap in r²SCAN is under 0.25 eV, which is too narrow for a finite field."], "structure_from_the_learned_potential": {"cubic_cell_side_angstrom": 14.989, "positions_angstrom": {"Ge": [[11.35, 14.362, 0.863], [8.885, 8.334, 14.337], [11.409, 14.053, 10.165], [1.129, 14.211, 5.299], [1.72, 6.395, 13.21], [3.091, 9.584, 9.658], [6.405, 7.061, 0.087], [6.248, 9.861, 11.376], [5.094, 6.314, 8.004], [7.977, 14.223, 3.044], [4.761, 2.447, 7.725], [4.75, 4.005, 4.651], [10.198, 10.825, 12.428], [13.673, 14.354, 1.956], [11.501, 3.72, 6.629], [7.876, 14.592, 14.616], [0.08, 8.472, 2.495]], "Sb": [[14.724, 4.462, 3.744], [8.638, 4.093, 13.378], [2.764, 2.127, 14.206], [12.354, 7.723, 5.612], [4.29, 13.613, 2.951], [6.678, 10.461, 2.446], [0.598, 3.658, 10.303], [3.829, 12.14, 6.496], [13.607, 11.461, 13.394], [7.317, 9.973, 6.752], [5.452, 1.677, 11.206], [7.417, 13.897, 10.42], [8.403, 6.035, 6.634], [8.378, 8.266, 4.663], [0.879, 1.45, 12.148], [7.95, 5.974, 11.236], [10.052, 11.118, 6.829], [1.707, 11.997, 0.782], [12.314, 5.241, 14.677], [12.726, 7.922, 13.595], [8.337, 3.056, 3.16], [9.311, 1.645, 7.999], [3.271, 12.893, 11.069], [13.925, 11.075, 7.882], [4.36, 8.89, 3.516], [3.408, 5.451, 1.723], [4.236, 3.942, 12.566], [11.901, 1.67, 12.145], [1.438, 7.54, 7.354], [12.812, 1.209, 5.321]], "Te": [[9.617, 5.704, 0.542], [0.443, 8.383, 14.615], [14.705, 9.281, 5.39], [13.685, 12.594, 10.334], [9.25, 12.745, 1.289], [3.792, 14.934, 5.711], [14.538, 5.869, 11.688], [3.68, 10.365, 12.375], [10.527, 5.502, 8.396], [13.951, 1.938, 14.115], [10.675, 9.923, 4.225], [1.165, 4.51, 0.168], [3.181, 4.458, 6.697], [7.469, 8.023, 8.779], [13.038, 13.495, 4.399], [4.028, 8.314, 0.608], [0.884, 13.134, 13.263], [10.201, 4.861, 4.488], [11.209, 14.576, 7.539], [11.499, 9.153, 8.23], [3.212, 1.217, 9.579], [9.542, 11.995, 9.948], [13.852, 5.12, 6.439], [11.127, 9.449, 0.407], [1.842, 14.615, 1.853], [5.191, 12.059, 0.636], [9.69, 0.792, 4.216], [7.107, 14.824, 7.801], [6.4, 4.012, 9.219], [6.684, 2.421, 5.369], [0.255, 9.128, 9.496], [11.543, 13.402, 13.366], [5.798, 4.275, 14.902], [1.882, 6.841, 3.753], [6.049, 6.039, 3.631], [9.974, 1.457, 0.012], [9.085, 1.512, 10.818], [4.531, 14.502, 13.093], [13.315, 2.153, 9.609], [3.123, 6.821, 9.862], [5.395, 12.046, 9.227], [1.412, 12.846, 7.788], [3.181, 2.823, 2.993], [11.262, 4.479, 12.093], [0.449, 1.671, 6.162], [13.069, 6.615, 2.697], [5.759, 7.288, 12.444], [7.72, 11.007, 13.408], [13.878, 11.59, 1.372], [12.87, 2.488, 2.703], [9.997, 7.943, 11.869], [6.875, 12.365, 4.584], [3.862, 8.891, 6.738], [2.623, 11.276, 3.852], [6.336, 0.756, 1.654]]}}, "structure_relaxed_by_dft": {"cubic_cell_side_angstrom": 15.073, "positions_angstrom": {"Ge": [[11.091, 14.638, 0.768], [8.719, 8.769, 14.386], [11.63, 14.315, 10.183], [1.179, 14.165, 5.302], [1.655, 6.506, 13.349], [3.196, 9.532, 9.783], [6.547, 7.063, 0.205], [6.174, 9.935, 11.371], [5.095, 6.18, 8.079], [8.051, 14.284, 3.119], [4.894, 2.269, 7.81], [4.685, 4.034, 4.807], [10.26, 11.102, 12.234], [13.584, 14.721, 1.808], [11.606, 3.787, 6.646], [7.14, 13.849, 14.846], [0.209, 8.635, 2.604]], "Sb": [[14.838, 4.549, 3.492], [8.666, 4.054, 13.398], [2.751, 2.062, 14.398], [12.583, 7.627, 5.61], [4.317, 13.762, 3.051], [6.794, 10.455, 2.635], [0.763, 3.656, 10.428], [3.882, 12.067, 6.585], [13.559, 11.502, 13.542], [7.626, 10.082, 6.869], [5.556, 1.794, 11.433], [7.576, 14.3, 10.455], [8.411, 5.993, 6.635], [8.429, 8.291, 4.706], [0.913, 1.406, 12.276], [7.916, 6.091, 11.307], [10.389, 11.121, 6.754], [1.459, 12.079, 0.953], [12.364, 5.321, 14.572], [12.657, 8.037, 13.514], [8.288, 3.225, 3.137], [9.495, 1.611, 7.672], [3.375, 13.017, 11.192], [14.115, 11.122, 8.069], [4.335, 8.841, 3.58], [3.494, 5.396, 1.719], [4.196, 3.959, 12.822], [12.028, 1.727, 12.029], [1.471, 7.507, 7.433], [12.936, 1.249, 5.332]], "Te": [[9.664, 5.627, 0.447], [0.218, 8.441, 14.705], [14.87, 9.316, 5.489], [13.8, 12.723, 10.445], [9.348, 12.671, 1.504], [3.817, 14.974, 5.741], [14.632, 5.815, 11.784], [3.663, 10.439, 12.498], [10.59, 5.644, 8.355], [13.971, 1.99, 14.131], [10.857, 9.746, 4.233], [1.169, 4.516, 0.22], [3.16, 4.285, 6.906], [7.438, 7.976, 8.832], [13.11, 13.693, 4.253], [4.124, 8.335, 0.694], [0.796, 13.138, 13.458], [10.259, 4.93, 4.481], [11.497, 14.656, 7.502], [11.714, 9.234, 8.355], [3.41, 1.086, 9.75], [9.639, 12.368, 9.879], [14.101, 5.008, 6.285], [11.132, 9.441, 0.38], [1.781, 14.695, 1.996], [5.266, 11.991, 0.749], [9.847, 0.962, 3.897], [7.236, 14.891, 7.739], [6.415, 4.014, 9.325], [6.733, 2.506, 5.411], [0.397, 9.121, 9.618], [11.469, 13.428, 13.436], [5.959, 4.153, 15.026], [1.939, 6.794, 3.779], [5.975, 6.086, 3.788], [9.568, 1.257, 14.449], [9.306, 1.73, 10.483], [4.604, 14.642, 13.299], [13.534, 2.316, 9.551], [3.165, 6.769, 9.969], [5.553, 12.251, 9.47], [1.559, 12.882, 7.949], [3.107, 2.881, 3.124], [11.281, 4.528, 12.081], [0.513, 1.536, 6.155], [13.172, 6.84, 2.716], [5.772, 7.314, 12.67], [7.765, 11.264, 13.259], [13.741, 11.76, 1.428], [12.86, 2.531, 2.639], [9.758, 8.198, 11.958], [6.879, 12.43, 4.706], [3.868, 8.92, 6.797], [2.634, 11.327, 3.992], [6.299, 0.696, 1.798]]}}, "run_times": ["melt and quench on a learned NEP in LAMMPS, and an anneal on PET-MAD-S 1.6, 6 runs (98 to 102 atoms): 837 to 1,395 s each on 4 vCPUs (AMD EPYC).", "r²SCAN+rVV10 relaxation in VASP, 6 runs (98 to 102 atoms): 565 to 3,253 s each on 16 vCPUs (AMD EPYC, Intel Xeon).", "r²SCAN response to a field in VASP, with no result, 3 runs: 112 to 162 s each on 16 vCPUs (AMD EPYC).", "r²SCAN+rVV10 elastic constants in VASP, 6 runs (98 to 102 atoms): 1,382 to 2,054 s each on 16 vCPUs (AMD EPYC, Intel Xeon).", "HSE06 levels in VASP, 4 runs (98 to 102 atoms): 149 to 273 s each on 16 vCPUs (AMD EPYC, Intel Xeon).", "r²SCAN optical spectrum in VASP, 4 runs (98 to 102 atoms): 439 to 691 s each on 16 vCPUs (AMD EPYC, Intel Xeon).", "r²SCAN response to a field in VASP (98 atoms): 8,065 s on 16 vCPUs (AMD EPYC).", "r²SCAN+rVV10 force constants in VASP (98 atoms): 618 s on 16 vCPUs (AMD EPYC)."]}